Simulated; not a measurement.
{"formula": "Fe5Ge", "space_group": "P-3m1", "property": "surface energy and work function", "of": {"face": "(1 0 -1 0)", "termination": "2 Fe, with FeGe at 1.17 Å beneath it as cut"}, "method": {"name": "r²SCAN on a slab", "program": "dft", "known_error": "In our r²SCAN tests on four faces of Fe and Ni, work functions were 0.25 to 1.0 eV too low, and Fe's mean surface energy matched measurement; other magnets' are untested."}, "notes": ["The slab was started in the crystal's magnetic order, and no other was tried at the face.", "The surface stress is rough: in our test on one face of a metal, it went from 0.8 to 1.9 N/m with the mesh and the thickness.", "The moments are sizes, for each element's outermost atoms, however deep those lie. Each is within a sphere whose radius is about 0.4 of its atom's shortest bond, so a change in that bond at the face changes the value by that alone.", "The cut breaks 49.1 Fe–Fe (2.46 to 2.92 Å) and 19.6 Fe–Ge (2.52 to 2.86 Å) bonds per nm², for the two new faces together.", "The slab is bare and stoichiometric. A learned potential (PET-OMat) chose its cut and starting positions, from which r²SCAN relaxed it. A reconstruction may have been missed, and no other thickness was tried.", "The remaining notes are on the crystal's structure and ground state.", "r²SCAN puts the magnetic metals Cr, Fe and Co too low in energy beside many of their compounds, so one that has been made can seem unstable, most of all where that element is among its competing phases.", "r²SCAN can give a metal moments that are too large, or that the real one lacks, and can choose the wrong order."], "structure": {"cell": {"a": 4.07, "c": 5.004}, "sites": [["Fe", "1a", 0, 0, 0], ["Fe", "2d", "1/3", "2/3", 0.1737], ["Fe", "2d", "1/3", "2/3", 0.682], ["Ge", "1b", 0, 0, 0.5]], "relaxed_in": "r²SCAN", "starting_structure": "a calculated one from the Open Quantum Materials Database", "slab": {"atoms": 18, "thickness_A": 10.6, "surface_cell": {"a": 4.07, "b": 5.0, "gamma": 90.0}}}, "values": {"surface_energy_J_per_m2": 2.33, "work_function_eV": 4.08, "tensile_surface_stress_averaged_over_directions_N_per_m": 1.0, "outer_atoms_move_out_from_slab_middle_A": {"Fe": -0.14}, "moment_within_spheres_of_topmost_atoms_μB": {"Fe": 2.84}, "their_moment_within_spheres_in_the_crystal_μB": {"Fe": 2.67}}, "ground_state": {"method": "r²SCAN", "program": "dft", "energy_above_hull_meV_per_atom": 7, "magnetic_order": "ferromagnetic"}, "run_times": {"this_property": ["The learned potential PET-OMat, first guess at the structure, which DFT may not use (6 atoms): 6 s on 4 vCPUs (AMD EPYC).", "The learned potential PET-OMat, screening and relaxations of candidate slabs, 3 runs (at most 96 atoms): from 29 s (1 face) to 1.8 min (14 faces) on 16 vCPUs, summing to 3.0 min.", "r²SCAN relaxation in a fixed cell (18 atoms, 81 k-points, spin-polarised, cell with vacuum, 5 steps): 82 s on 4 vCPUs (Intel Xeon 6975P-C).", "r²SCAN relaxation in a fixed cell, 3 runs (spin-polarised, cell with vacuum): from 41 s (18 atoms, 72 k-points, 6 steps) to 2.6 min (48 atoms, 27 k-points, 6 steps) on 16 vCPUs (AMD EPYC), summing to 5.2 min.", "r²SCAN single point, 4 runs (spin-polarised): from 40 s (6 atoms, 2,548 k-points) to 3.7 min (18 atoms, 196 k-points, cell with vacuum) on 4 vCPUs, summing to 9.5 min.", "r²SCAN single point, 4 runs (spin-polarised): from 30 s (18 atoms, 154 k-points, cell with vacuum) to 2.2 min (48 atoms, 70 k-points, cell with vacuum) on 16 vCPUs (AMD EPYC), summing to 5.8 min.", "Together these used 4.5 vCPU-hours.", "These runs were for 4 cuts of its faces together."]}}